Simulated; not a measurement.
{"formula": "SrNbO2N", "space_group": "Ima2", "property": "infrared spectrum", "method": {"name": "r²SCAN, from the harmonic vibrations at Γ and the Born charges", "program": "dft", "known_error": "In our tests of r²SCAN on 200 measured infrared and Raman lines of 41 crystals, half of the frequencies were within 1.6% and nine in ten within 7%, soft ones worst, but no intensity was compared with a measurement."}, "notes": ["By symmetry, the optical modes are 5A2, seen in Raman spectra alone; and 7A1 + 6B1 + 9B2, seen in both Raman and infrared spectra.", "Only a few kinds of bond are examined in naming a mode's motion, so it may also stretch others.", "The lines are at their harmonic, transverse frequencies, and a negative one is imaginary. Stability away from Γ wasn't calculated. Intensities are areas, averaged over directions and for a mole of the formula as it's written. A relative one has the largest as 100, and is null where symmetry forbids the line. Brackets give the direction of the field that is absorbed. Only the main shares of the kinetic energy are given.", "The remaining notes are on the crystal's structure and ground state.", "The gap in r²SCAN is typically 20 to 30% too narrow, by our tests."], "caution": "Some of these results are doubtful; see the notes after them.", "structure": {"cell": {"a": 7.995, "b": 5.768, "c": 5.832}, "sites": [["Sr", "4a", 0, 0, 0], ["Nb", "4b", 0.25, 0.0134, 0.5003], ["O", "4a", 0, 0, 0.4517], ["O", "4b", 0.25, 0.7204, 0.6688], ["N", "4b", 0.25, 0.2218, 0.7397]], "relaxed_in": "r²SCAN", "starting_structure": "a calculated one from the Open Quantum Materials Database"}, "values": {"infrared_active_lines": 22, "strongest_line_cm-1": null, "as_calculated_for_the_unstable_structure": {"strongest_line_cm-1": 210, "its_intensity_km_per_mol": 1914, "total_intensity_km_per_mol": 9429, "highest_polar_longitudinal_frequency_cm-1": 991, "lines": [{"frequency_cm-1": -83, "symmetry": "B1 (∥ a)", "relative_intensity": 0, "raman_active": true, "kinetic_energy": "O 70%, N 18%"}, {"frequency_cm-1": 77, "symmetry": "A2", "relative_intensity": null, "raman_active": true, "kinetic_energy": "O 72%, N 24%"}, {"frequency_cm-1": 120, "symmetry": "B2 (∥ b)", "relative_intensity": 16, "raman_active": true, "kinetic_energy": "Sr 55%, O 27%"}, {"frequency_cm-1": 130, "symmetry": "B1 (∥ a)", "relative_intensity": 3, "raman_active": true, "kinetic_energy": "Sr 88%"}, {"frequency_cm-1": 135, "symmetry": "A2", "relative_intensity": null, "raman_active": true, "kinetic_energy": "Sr 99%"}, {"frequency_cm-1": 143, "symmetry": "B2 (∥ b)", "relative_intensity": 0, "raman_active": true, "kinetic_energy": "Sr 99%"}, {"frequency_cm-1": 145, "symmetry": "A1 (∥ c)", "relative_intensity": 4, "raman_active": true, "kinetic_energy": "Sr 54%, Nb 25%"}, {"frequency_cm-1": 156, "symmetry": "B1 (∥ a)", "relative_intensity": 6, "raman_active": true, "kinetic_energy": "Sr 61%, Nb 22%, O 16%"}, {"frequency_cm-1": 167, "symmetry": "A1 (∥ c)", "relative_intensity": 7, "raman_active": true, "kinetic_energy": "O 62%, N 29%"}, {"frequency_cm-1": 210, "symmetry": "B1 (∥ a)", "relative_intensity": 100, "raman_active": true, "kinetic_energy": "O 43%, Nb 34%, N 23%", "motion": "stretches Nb–O"}, {"frequency_cm-1": 240, "symmetry": "B2 (∥ b)", "relative_intensity": 7, "raman_active": true, "kinetic_energy": "O 74%, Nb 15%"}, {"frequency_cm-1": 249, "symmetry": "A1 (∥ c)", "relative_intensity": 3, "raman_active": true, "kinetic_energy": "Nb 73%, O 21%"}, {"frequency_cm-1": 273, "symmetry": "A2", "relative_intensity": null, "raman_active": true, "kinetic_energy": "O 63%, N 35%"}, {"frequency_cm-1": 283, "symmetry": "B2 (∥ b)", "relative_intensity": 11, "raman_active": true, "kinetic_energy": "Nb 77%, O 19%"}, {"frequency_cm-1": 291, "symmetry": "A1 (∥ c)", "relative_intensity": 10, "raman_active": true, "kinetic_energy": "O 82%"}, {"frequency_cm-1": 320, "symmetry": "A1 (∥ c)", "relative_intensity": 43, "raman_active": true, "kinetic_energy": "N 51%, Nb 25%, O 24%"}, {"frequency_cm-1": 326, "symmetry": "B2 (∥ b)", "relative_intensity": 50, "raman_active": true, "kinetic_energy": "O 45%, Nb 35%, N 20%"}, {"frequency_cm-1": 337, "symmetry": "A2", "relative_intensity": null, "raman_active": true, "kinetic_energy": "Nb 95%"}, {"frequency_cm-1": 425, "symmetry": "B1 (∥ a)", "relative_intensity": 3, "raman_active": true, "kinetic_energy": "O 70%, N 29%"}, {"frequency_cm-1": 436, "symmetry": "B2 (∥ b)", "relative_intensity": 13, "raman_active": true, "kinetic_energy": "N 54%, O 41%"}, {"frequency_cm-1": 438, "symmetry": "A2", "relative_intensity": null, "raman_active": true, "kinetic_energy": "O 63%, N 37%"}, {"frequency_cm-1": 530, "symmetry": "B2 (∥ b)", "relative_intensity": 33, "raman_active": true, "kinetic_energy": "O 79%, N 16%", "motion": "stretches Nb–O"}, {"frequency_cm-1": 569, "symmetry": "B1 (∥ a)", "relative_intensity": 46, "raman_active": true, "kinetic_energy": "O 83%, N 16%", "motion": "stretches Nb–O"}, {"frequency_cm-1": 574, "symmetry": "A1 (∥ c)", "relative_intensity": 10, "raman_active": true, "kinetic_energy": "O 88%", "motion": "stretches Nb–O"}, {"frequency_cm-1": 596, "symmetry": "B2 (∥ b)", "relative_intensity": 35, "raman_active": true, "kinetic_energy": "O 74%, N 20%", "motion": "stretches Nb–O"}, {"frequency_cm-1": 772, "symmetry": "A1 (∥ c)", "relative_intensity": 78, "raman_active": true, "kinetic_energy": "N 88%", "motion": "stretches Nb–N"}, {"frequency_cm-1": 960, "symmetry": "B2 (∥ b)", "relative_intensity": 12, "raman_active": true, "kinetic_energy": "N 72%, O 26%", "motion": "stretches Nb–N"}]}}, "ground_state": {"method": "r²SCAN", "program": "dft", "energy_above_hull_meV_per_atom": 0, "magnetic_order": "none"}, "notes_on_the_results": {"notes": ["No line or strength counts as a value, since the structure is unstable.", "The Born charges, as means over directions and each element's atoms, are 2.53 for Sr, 6.87 for Nb, −2.99 for O and −3.41 for N. A line's dipole needn't follow from the mean Born charges, since their principal values run from −5.73 to −1.67 for O and from −6.42 to −1.83 for N.", "An imaginary frequency means that in r²SCAN the crystal would distort along that vibration. Moving the atoms along the vibration at 83i cm⁻¹ would lower the space group to Cc."]}, "run_times": {"this_property": ["r²SCAN DFPT Γ-point phonons, permittivity and Born charges with their ground state (10 atoms, 5×5×5 k-mesh, further k-points of its own for the field's response): 34 s on 16 vCPUs (AMD EPYC)."]}}